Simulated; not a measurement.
{"formula": "Ag3InF6", "space_group": "P2_1/c", "property": "relaxed structure and formation energy", "method": {"name": "r²SCAN", "program": "dft", "known_error": "On oxides and halides in our tests, it missed measured formation enthalpies by 0.07 eV per atom and volumes by 1% on average. Its competing phases and elements may have used any of our builds. Put on one zero, their energies agreed within 0.13 meV per atom in nine of ten, but about one magnetic run in fifty ended in another state."}, "notes": ["The hull is built from a list of measured and predicted phases of these elements, in the same method. Most of those were relaxed by a learned potential and then loosely by DFT, which in a few left the potential's cell as it was.", "In our tests the cohesive energies of 22 transition metals missed by 0.4 eV per atom on average, and a compound carries its elements' errors in proportion.", "A label such as Ag1 counts that element's sites, in the structure's order.", "The formation energy is relative to fcc Ag, tetragonal In and F₂ molecules.", "r²SCAN puts Cu's and Ag's filled d levels too high, so such a compound's gap is typically 1 to 2 eV too narrow, and can close."], "caution": "Some of these results are doubtful; see the notes after them.", "values": {"formation_energy_eV_per_atom": -1.826, "energy_above_hull_meV_per_atom": 13, "cohesive_energy_eV_per_atom": 3.45, "band_gap_eV": 1.26, "gap_is_direct": true, "least_direct_gap_eV": 1.26, "density_g_per_cm3": 6.2, "volume_Å3_per_atom": 14.8, "magnetic_order": "none", "dimensions_of_bonding": 3, "is_polar": false, "nearest_neighbours_Å": {"In–F": 2.08, "Ag–F": 2.4}, "neighbours": {"Ag1": "6 F (2 at 2.40, 2 at 2.46 and 2 at 2.48 Å) [AgF₆ octahedron, angles 78 to 102°]", "Ag2": "7 F at 2.41 to 2.76 Å [1 more F at 3.27 Å]", "In": "6 F at 2.08 Å [InF₆ octahedron]", "F1": "1 In at 2.08 Å and 4 Ag at 2.40 to 2.76 Å", "F2": "1 In at 2.08 Å and 3 Ag (1 at 2.41, 1 at 2.48 and 1 at 2.59 Å)", "F3": "1 In at 2.08 Å and 3 Ag (2 at 2.46 and 1 at 2.47 Å)"}, "shortest_distances_of_other_pairs_Å": {"Ag–Ag": 3.24, "Ag–In": 3.42}, "lowest_mixture_of_other_formulas": [{"formula": "Ag2InF5", "space_group": "Pnma", "share_of_atoms": 0.8, "formation_energy_eV_per_atom": -2.009, "structure_is_from": "Alexandria"}, {"formula": "AgF", "space_group": "P6_3/mmc", "share_of_atoms": 0.2, "formation_energy_eV_per_atom": -1.159, "structure_is_from": "our own calculations"}], "energy_above_that_mixture_meV_per_atom": 13}, "structure": {"cell": {"a": 5.768, "b": 6.269, "c": 9.578, "beta": 121.28}, "sites": [["Ag", "2a", 0, 0, 0], ["Ag", "4e", 0.2039, 0.0736, 0.7455], ["In", "2d", 0.5, 0, 0.5], ["F", "4e", 0.1541, 0.1692, 0.4496], ["F", "4e", 0.257, 0.7286, 0.4148], ["F", "4e", 0.4115, 0.0748, 0.2653]], "relaxed_in": "r²SCAN", "before_relaxation": {"source": "a calculated one from the Materials Project", "space_group": "P2_1/c", "cell": {"a": 6.053, "b": 6.144, "c": 10.528, "beta": 124.46}, "sites": [["Ag", "2a", 0, 0, 0], ["Ag", "4e", 0.2292, 0.058, 0.7441], ["In", "2d", 0.5, 0, 0.5], ["F", "4e", 0.1524, 0.1723, 0.4424], ["F", "4e", 0.2636, 0.7144, 0.4225], ["F", "4e", 0.4006, 0.0676, 0.2751]]}}, "notes_on_the_results": {"notes": ["DFT reaches this structure both by itself and after a learned potential has taken the relaxation's first steps. No distortion of lower symmetry was looked for, except any that an order of spins or orbitals brings, so the crystal may be unstable against one.", "Through its 6 F, Ag1 shares faces with 2 Ag, edges with 2 Ag, and corners with 4 Ag (Ag–F–Ag 107 to 116°) and 6 In. Through its 7 F, Ag2 shares a face with 1 Ag, edges with 4 Ag and 3 In, and corners with 6 Ag and 1 In. Through its 6 F, In shares edges with 6 Ag, and corners with 8 Ag.", "The AgF in the mixture lies 20 meV per atom below a measured form, which is in space group Fm-3m (COD 9008598).", "Learned potentials relaxed some other structures of this formula and put them higher, and DFT didn't calculate them, so one may still be lower.", "No lower state came from starting with parallel or opposed spins.", "The band gap is direct, at Γ."]}, "run_times": {"relaxation_and_ground_state": ["The learned potential PET-MAD, first guess at the structure, which DFT may not use (20 atoms): 10 s on 4 vCPUs (Intel Xeon).", "r²SCAN single point, 5 runs (20 atoms): from 4 s (24 k-points, light settings) to 40 s (36 k-points, spin-polarised) on 4 vCPUs, summing to 1.9 min.", "r²SCAN relaxation, 3 runs (20 atoms): from 15 s (24 k-points, 6 steps) to 26 s (36 k-points, 7 steps) on 4 vCPUs (Intel Xeon), summing to 60 s.", "r²SCAN single point with band energies (20 atoms, 36 k-points, bands at 88 k-points): 10 s on 16 vCPUs (Intel Xeon 6975P-C).", "r²SCAN single point with band energies (20 atoms, 36 k-points, bands at 5 k-points): 7 s on 4 vCPUs (AMD EPYC 9R45).", "Together these used 16 vCPU-minutes."]}}